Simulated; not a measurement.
{"material": "amorphous Sr₀.₆Hf₀.₄O₁.₄ on 4H-SiC", "family": "amorphous insulators on GaN and silicon carbide", "design": {"channel": "4H-SiC", "host": "Sr", "guest": "Hf", "share": 0.4, "nitrogen": 0}, "what": "one periodic stack of amorphous Sr₀.₆Hf₀.₄O₁.₄ and 4H-SiC(0001), with two interfaces", "formula": "Hf16Sr24C120H24O68Si120", "method": "Quenched from the melt with the learned potential PET-MAD, and partly relaxed in r²SCAN with the channel's inner planes held. The barriers use this stack's line-up, HSE06 edges for the channel, and dielectric-dependent PBE0 edges for the vibrating glass. The channel is two mirrored halves, whose backs are capped with hydrogen and face each other across a gap.", "check_against_measurements": {"summary": "Barriers for holes were compared with 18 photoemission values from three groups, mostly of simple oxides on GaN. A change of insulator within one group's values was 0.63 eV off, against 1.03 eV for predicting no change, but among the metal oxides alone it was hardly better than predicting no change. Barriers for electrons failed the same check (1.6 eV off, no better than no change), and oxynitrides, the interface's own dipole and the other properties are unchecked.", "properties": {"barrier for holes": {"bar": "missed, with an error in a change of 0.63 eV, where 0.5 was allowed and predicting no change gives 1.03", "least_change_taken_as_resolved": "0.65 eV"}}, "failed": {"barrier for electrons": "an error in a change of 1.63 eV, against a bar of 0.50 and 1.60 for predicting no change"}}, "known_limit": "Against 12 measured cases on GaN and SiC, ten of this method's conduction edges were within about 0.8 eV, as often high as low. MgO's was about 3 eV too low, and that of an oxide of Al and Ti 1.5 eV too high. So a change in the barrier for electrons between insulators was no better than predicting none.", "caveats": ["By our own rule, a cell is partly crystallised if its cations' strongest Bragg peak is over half a perfect crystal's. Glassy ones have 0.15 to 0.4 of it, and some lie between.", "The hybrid's gaps of these glasses can miss those of real films by about 2 eV either way. Silica's is 9.9 eV against a measured 8.9 (Afanas'ev and Stesmans, 2000), and MgO's barriers on GaN are 2.3 eV for holes and 0.1 for electrons, against a measured 1.2 and 2.8 (Supardan and colleagues, 2019)."], "quench_ps": 13.8, "partly_crystallised": false, "strongest_bragg_peak_of_the_cations": 0.261, "barriers_ev": {"electrons": 0.299, "holes": 2.135}, "r2scan_gap_at_one_k_point_ev": 1.612, "largest_force_left_ev_angstrom": 0.09, "structure_from_learned_potential": {"lattice_angstrom": [[9.228, 5.328, 0.0], [-9.228, 5.328, 0.0], [0.0, 0.0, 47.718]], "sites_fractional": [["Si", 0.0052, 0.4966, 0.5764], ["Si", 0.1594, 0.8252, 0.5756], ["Si", 0.9961, 0.9983, 0.5748], ["Si", 0.1655, 0.3321, 0.5657], ["Si", 0.3331, 0.6681, 0.5758], ["Si", 0.3335, 0.168, 0.5747], ["Si", 0.5001, 0.4984, 0.5751], ["Si", 0.6629, 0.8337, 0.5743], ["Si", 0.4968, 0.9952, 0.5753], ["Si", 0.6644, 0.3335, 0.5749], ["Si", 0.8292, 0.6748, 0.5752], ["Si", 0.825, 0.1618, 0.5742], ["C", 0.1664, 0.663, 0.5614], ["C", 0.33, 0.9976, 0.5626], ["C", 0.165, 0.164, 0.5608], ["C", 0.3331, 0.5005, 0.5616], ["C", 0.497, 0.832, 0.5608], ["C", 0.4993, 0.333, 0.5608], ["C", 0.6611, 0.6661, 0.5608], ["C", 0.831, 0.9993, 0.561], ["C", 0.662, 0.1654, 0.5612], ["C", 0.8352, 0.5027, 0.5637], ["C", 0.9984, 0.8347, 0.5609], ["C", 0.9953, 0.3279, 0.5606], ["Si", 0.1666, 0.6665, 0.5221], ["Si", 0.333, 0.9994, 0.5224], ["Si", 0.1662, 0.165, 0.5207], ["Si", 0.3344, 0.5015, 0.5211], ["Si", 0.4992, 0.8334, 0.5217], ["Si", 0.5006, 0.3333, 0.5216], ["Si", 0.6659, 0.6665, 0.5217], ["Si", 0.8325, 0.9993, 0.5217], ["Si", 0.6652, 0.166, 0.5218], ["Si", 0.8341, 0.5012, 0.5228], ["Si", 0.9994, 0.8332, 0.5218], ["Si", 0.9983, 0.3325, 0.5207], ["C", 0.1667, 0.5, 0.5085], ["C", 0.3333, 0.8333, 0.5085], ["C", 0.1667, 1.0, 0.5085], ["C", 0.3333, 0.3333, 0.5085], ["C", 0.5, 0.6667, 0.5085], ["C", 0.5, 0.1667, 0.5085], ["C", 0.6667, 0.5, 0.5085], ["C", 0.8333, 0.8333, 0.5085], ["C", 0.6667, 1.0, 0.5085], ["C", 0.8333, 0.3333, 0.5085], ["C", 0.0, 0.6667, 0.5085], ["C", 0.0, 0.1667, 0.5085], ["Si", 0.1667, 0.5, 0.4688], ["Si", 0.3333, 0.8333, 0.4688], ["Si", 0.1667, 1.0, 0.4688], ["Si", 0.3333, 0.3333, 0.4688], ["Si", 0.5, 0.6667, 0.4688], ["Si", 0.5, 0.1667, 0.4688], ["Si", 0.6667, 0.5, 0.4688], ["Si", 0.8333, 0.8333, 0.4688], ["Si", 0.6667, 1.0, 0.4688], ["Si", 0.8333, 0.3333, 0.4688], ["Si", 0.0, 0.6667, 0.4688], ["Si", 0.0, 0.1667, 0.4688], ["C", 0.1667, 0.6667, 0.4555], ["C", 0.3333, 0.0, 0.4555], ["C", 0.1667, 0.1667, 0.4555], ["C", 0.3333, 0.5, 0.4555], ["C", 0.5, 0.8333, 0.4555], ["C", 0.5, 0.3333, 0.4555], ["C", 0.6667, 0.6667, 0.4555], ["C", 0.8333, 0.0, 0.4555], ["C", 0.6667, 0.1667, 0.4555], ["C", 0.8333, 0.5, 0.4555], ["C", 0.0, 0.8333, 0.4555], ["C", 0.0, 0.3333, 0.4555], ["Si", 0.1667, 0.6667, 0.416], ["Si", 0.3333, 0.0, 0.416], ["Si", 0.1667, 0.1667, 0.416], ["Si", 0.3333, 0.5, 0.416], ["Si", 0.5, 0.8333, 0.416], ["Si", 0.5, 0.3333, 0.416], ["Si", 0.6667, 0.6667, 0.416], ["Si", 0.8333, 0.0, 0.416], ["Si", 0.6667, 0.1667, 0.416], ["Si", 0.8333, 0.5, 0.416], ["Si", 0.0, 0.8333, 0.416], ["Si", 0.0, 0.3333, 0.416], ["C", 1.0, 0.5, 0.4029], ["C", 0.1667, 0.8333, 0.4029], ["C", 0.0, 0.0, 0.4029], ["C", 0.1667, 0.3333, 0.4029], ["C", 0.3333, 0.6667, 0.4029], ["C", 0.3333, 0.1667, 0.4029], ["C", 0.5, 0.5, 0.4029], ["C", 0.6667, 0.8333, 0.4029], ["C", 0.5, 1.0, 0.4029], ["C", 0.6667, 0.3333, 0.4029], ["C", 0.8333, 0.6667, 0.4029], ["C", 0.8333, 0.1667, 0.4029], ["Si", 1.0, 0.5, 0.3632], ["Si", 0.1667, 0.8333, 0.3632], ["Si", 0.0, 0.0, 0.3632], ["Si", 0.1667, 0.3333, 0.3632], ["Si", 0.3333, 0.6667, 0.3632], ["Si", 0.3333, 0.1667, 0.3632], ["Si", 0.5, 0.5, 0.3632], ["Si", 0.6667, 0.8333, 0.3632], ["Si", 0.5, 1.0, 0.3632], ["Si", 0.6667, 0.3333, 0.3632], ["Si", 0.8333, 0.6667, 0.3632], ["Si", 0.8333, 0.1667, 0.3632], ["C", 0.1667, 0.6667, 0.35], ["C", 0.3333, 0.0, 0.35], ["C", 0.1667, 0.1667, 0.35], ["C", 0.3333, 0.5, 0.35], ["C", 0.5, 0.8333, 0.35], ["C", 0.5, 0.3333, 0.35], ["C", 0.6667, 0.6667, 0.35], ["C", 0.8333, 0.0, 0.35], ["C", 0.6667, 0.1667, 0.35], ["C", 0.8333, 0.5, 0.35], ["C", 0.0, 0.8333, 0.35], ["C", 0.0, 0.3333, 0.35], ["H", 0.1667, 0.6667, 0.3276], ["H", 0.3333, 0.0, 0.3276], ["H", 0.1667, 0.1667, 0.3276], ["H", 0.3333, 0.5, 0.3276], ["H", 0.5, 0.8333, 0.3276], ["H", 0.5, 0.3333, 0.3276], ["H", 0.6667, 0.6667, 0.3276], ["H", 0.8333, 0.0, 0.3276], ["H", 0.6667, 0.1667, 0.3276], ["H", 0.8333, 0.5, 0.3276], ["H", 0.0, 0.8333, 0.3276], ["H", 0.0, 0.3333, 0.3276], ["Si", 0.0025, 0.5013, 0.0108], ["Si", 0.1664, 0.8347, 0.9973], ["Si", 0.9991, 0.0045, 0.9973], ["Si", 0.1726, 0.3377, 0.0006], ["Si", 0.3367, 0.6674, 0.0004], ["Si", 0.3349, 0.1696, 0.9986], ["Si", 0.4996, 0.5049, 0.9984], ["Si", 0.6649, 0.8394, 0.9985], ["Si", 0.5022, 0.0026, 0.9995], ["Si", 0.6649, 0.3302, 0.9997], ["Si", 0.832, 0.6727, 0.9969], ["Si", 0.832, 0.1701, 0.9993], ["C", 0.1692, 0.6706, 0.0132], ["C", 0.3326, 0.0001, 0.0121], ["C", 0.1668, 0.1678, 0.0126], ["C", 0.3358, 0.5027, 0.0142], ["C", 0.4987, 0.8355, 0.0135], ["C", 0.5021, 0.3375, 0.0123], ["C", 0.6672, 0.6702, 0.0119], ["C", 0.8344, 0.0049, 0.0123], ["C", 0.6673, 0.1683, 0.0138], ["C", 0.8334, 0.5026, 0.0121], ["C", 0.0001, 0.8358, 0.0112], ["C", 0.0013, 0.3328, 0.0139], ["Si", 0.1685, 0.6691, 0.0536], ["Si", 0.3328, 0.0001, 0.0519], ["Si", 0.1668, 0.1662, 0.0521], ["Si", 0.3349, 0.5005, 0.053], ["Si", 0.5003, 0.8338, 0.0526], ["Si", 0.4999, 0.3338, 0.0521], ["Si", 0.6669, 0.6678, 0.0518], ["Si", 0.8334, 0.0005, 0.052], ["Si", 0.666, 0.166, 0.0528], ["Si", 0.8319, 0.5008, 0.0532], ["Si", 0.9999, 0.8346, 0.0515], ["Si", 0.0, 0.3316, 0.0538], ["C", 0.1667, 0.5, 0.0658], ["C", 0.3333, 0.8333, 0.0658], ["C", 0.1667, 1.0, 0.0658], ["C", 0.3333, 0.3333, 0.0658], ["C", 0.5, 0.6667, 0.0658], ["C", 0.5, 0.1667, 0.0658], ["C", 0.6667, 0.5, 0.0658], ["C", 0.8333, 0.8333, 0.0658], ["C", 0.6667, 1.0, 0.0658], ["C", 0.8333, 0.3333, 0.0658], ["C", 0.0, 0.6667, 0.0658], ["C", 0.0, 0.1667, 0.0658], ["Si", 0.1667, 0.5, 0.1055], ["Si", 0.3333, 0.8333, 0.1055], ["Si", 0.1667, 1.0, 0.1055], ["Si", 0.3333, 0.3333, 0.1055], ["Si", 0.5, 0.6667, 0.1055], ["Si", 0.5, 0.1667, 0.1055], ["Si", 0.6667, 0.5, 0.1055], ["Si", 0.8333, 0.8333, 0.1055], ["Si", 0.6667, 1.0, 0.1055], ["Si", 0.8333, 0.3333, 0.1055], ["Si", 0.0, 0.6667, 0.1055], ["Si", 0.0, 0.1667, 0.1055], ["C", 0.1667, 0.6667, 0.1187], ["C", 0.3333, 0.0, 0.1187], ["C", 0.1667, 0.1667, 0.1187], ["C", 0.3333, 0.5, 0.1187], ["C", 0.5, 0.8333, 0.1187], ["C", 0.5, 0.3333, 0.1187], ["C", 0.6667, 0.6667, 0.1187], ["C", 0.8333, 0.0, 0.1187], ["C", 0.6667, 0.1667, 0.1187], ["C", 0.8333, 0.5, 0.1187], ["C", 0.0, 0.8333, 0.1187], ["C", 0.0, 0.3333, 0.1187], ["Si", 0.1667, 0.6667, 0.1583], ["Si", 0.3333, 0.0, 0.1583], ["Si", 0.1667, 0.1667, 0.1583], ["Si", 0.3333, 0.5, 0.1583], ["Si", 0.5, 0.8333, 0.1583], ["Si", 0.5, 0.3333, 0.1583], ["Si", 0.6667, 0.6667, 0.1583], ["Si", 0.8333, 0.0, 0.1583], ["Si", 0.6667, 0.1667, 0.1583], ["Si", 0.8333, 0.5, 0.1583], ["Si", 0.0, 0.8333, 0.1583], ["Si", 0.0, 0.3333, 0.1583], ["C", 1.0, 0.5, 0.1714], ["C", 0.1667, 0.8333, 0.1714], ["C", 0.0, 0.0, 0.1714], ["C", 0.1667, 0.3333, 0.1714], ["C", 0.3333, 0.6667, 0.1714], ["C", 0.3333, 0.1667, 0.1714], ["C", 0.5, 0.5, 0.1714], ["C", 0.6667, 0.8333, 0.1714], ["C", 0.5, 1.0, 0.1714], ["C", 0.6667, 0.3333, 0.1714], ["C", 0.8333, 0.6667, 0.1714], ["C", 0.8333, 0.1667, 0.1714], ["Si", 1.0, 0.5, 0.2111], ["Si", 0.1667, 0.8333, 0.2111], ["Si", 0.0, 0.0, 0.2111], ["Si", 0.1667, 0.3333, 0.2111], ["Si", 0.3333, 0.6667, 0.2111], ["Si", 0.3333, 0.1667, 0.2111], ["Si", 0.5, 0.5, 0.2111], ["Si", 0.6667, 0.8333, 0.2111], ["Si", 0.5, 1.0, 0.2111], ["Si", 0.6667, 0.3333, 0.2111], ["Si", 0.8333, 0.6667, 0.2111], ["Si", 0.8333, 0.1667, 0.2111], ["C", 0.1667, 0.6667, 0.2243], ["C", 0.3333, 0.0, 0.2243], ["C", 0.1667, 0.1667, 0.2243], ["C", 0.3333, 0.5, 0.2243], ["C", 0.5, 0.8333, 0.2243], ["C", 0.5, 0.3333, 0.2243], ["C", 0.6667, 0.6667, 0.2243], ["C", 0.8333, 0.0, 0.2243], ["C", 0.6667, 0.1667, 0.2243], ["C", 0.8333, 0.5, 0.2243], ["C", 0.0, 0.8333, 0.2243], ["C", 0.0, 0.3333, 0.2243], ["H", 0.1667, 0.6667, 0.2467], ["H", 0.3333, 0.0, 0.2467], ["H", 0.1667, 0.1667, 0.2467], ["H", 0.3333, 0.5, 0.2467], ["H", 0.5, 0.8333, 0.2467], ["H", 0.5, 0.3333, 0.2467], ["H", 0.6667, 0.6667, 0.2467], ["H", 0.8333, 0.0, 0.2467], ["H", 0.6667, 0.1667, 0.2467], ["H", 0.8333, 0.5, 0.2467], ["H", 0.0, 0.8333, 0.2467], ["H", 0.0, 0.3333, 0.2467], ["O", 0.7134, 0.824, 0.8735], ["O", 0.5398, 0.9343, 0.8484], ["Sr", 0.5317, 0.5624, 0.6924], ["O", 0.2633, 0.2943, 0.8122], ["Sr", 0.312, 0.7857, 0.7593], ["O", 0.0255, 0.2599, 0.7652], ["Sr", 0.0135, 0.4834, 0.8804], ["O", 0.6437, 0.4534, 0.6635], ["O", 0.909, 0.0552, 0.6588], ["O", 0.1892, 0.0086, 0.8378], ["O", 0.3779, 0.0161, 0.7892], ["Sr", 0.515, 0.3489, 0.9328], ["O", 0.1804, 0.5219, 0.7813], ["O", 0.0213, 0.2618, 0.8722], ["Sr", 0.7455, 0.7943, 0.929], ["Sr", 0.2654, 0.8307, 0.8382], ["O", 0.8202, 0.7028, 0.6081], ["Sr", 0.685, 0.0275, 0.8071], ["O", 0.8002, 0.2889, 0.6657], ["Hf", 0.442, 0.0106, 0.6902], ["O", 0.8319, 0.33, 0.7283], ["O", 0.5372, 0.2214, 0.7072], ["Hf", 0.9747, 0.051, 0.7612], ["O", 0.4727, 0.5079, 0.7808], ["O", 0.7682, 0.9236, 0.7701], ["O", 0.3255, 0.182, 0.6083], ["Hf", 0.6643, 0.172, 0.636], ["O", 0.9498, 0.5606, 0.6847], ["O", 0.9973, 0.0094, 0.9631], ["Hf", 0.6702, 0.1624, 0.9363], ["O", 0.8132, 0.3087, 0.7899], ["Hf", 0.4798, 0.4623, 0.8235], ["Sr", 0.7986, 0.0837, 0.6986], ["Hf", 0.2667, 0.3993, 0.7656], ["O", 0.3471, 0.7848, 0.6691], ["O", 0.1322, 0.4973, 0.9241], ["Sr", 0.7277, 0.6598, 0.7668], ["O", 0.6034, 0.0043, 0.6631], ["Sr", 0.229, 0.2188, 0.8692], ["O", 0.9444, 0.8064, 0.6596], ["Sr", 0.9907, 0.7788, 0.7076], ["O", 0.4738, 0.6721, 0.9124], ["Sr", 0.0532, 0.2592, 0.6316], ["O", 0.0028, 0.6405, 0.837], ["O", 0.829, 0.6615, 0.9629], ["Hf", 0.8263, 0.8657, 0.6388], ["O", 0.2412, 0.9683, 0.6941], ["O", 0.5067, 0.9869, 0.6097], ["O", 0.6217, 0.757, 0.659], ["Sr", 0.5882, 0.1875, 0.7534], ["Hf", 0.8569, 0.0473, 0.875], ["Hf", 0.2438, 0.091, 0.7994], ["O", 0.8386, 0.1971, 0.9653], ["O", 0.4846, 0.5074, 0.9642], ["Hf", 0.8353, 0.4845, 0.817], ["O", 0.4699, 0.1484, 0.6521], ["O", 0.0441, 0.9446, 0.7867], ["O", 0.6647, 0.8474, 0.6082], ["Sr", 0.0265, 0.3049, 0.8209], ["O", 0.4811, 0.3149, 0.8478], ["O", 0.1745, 0.352, 0.9672], ["Sr", 0.9194, 0.834, 0.8357], ["O", 0.5197, 0.0159, 0.9656], ["O", 0.4974, 0.9576, 0.7267], ["O", 0.653, 0.326, 0.6096], ["Sr", 0.1914, 0.9773, 0.6416], ["O", 0.2997, 0.7414, 0.8798], ["Hf", 0.4898, 0.8133, 0.6387], ["O", 0.0196, 0.4708, 0.6091], ["O", 0.9976, 0.009, 0.8948], ["O", 0.1656, 0.8184, 0.9631], ["Sr", 0.17, 0.5664, 0.6926], ["Hf", 0.3152, 0.5048, 0.9371], ["Sr", 0.9088, 0.5815, 0.6362], ["O", 0.8166, 0.1684, 0.6083], ["O", 0.7245, 0.5617, 0.7199], ["Hf", 0.751, 0.4124, 0.6963], ["O", 0.3201, 0.3342, 0.6622], ["Hf", 0.4723, 0.3371, 0.6379], ["O", 0.1415, 0.8026, 0.6086], ["Sr", 0.2502, 0.1912, 0.7077], ["O", 0.3026, 0.4548, 0.7257], ["O", 0.7029, 0.5709, 0.8176], ["Sr", 0.5989, 0.1876, 0.8693], ["Sr", 0.1751, 0.0093, 0.9339], ["O", 0.2906, 0.3289, 0.9154], ["O", 0.6584, 0.8519, 0.9656], ["O", 0.6772, 0.3279, 0.9656], ["Sr", 0.9388, 0.5157, 0.9496], ["O", 0.8815, 0.0473, 0.8323], ["O", 0.7775, 0.3505, 0.9135], ["Sr", 0.0149, 0.2116, 0.9309], ["O", 0.3399, 0.1738, 0.9651], ["O", 0.9048, 0.5744, 0.7776], ["Hf", 0.4914, 0.7485, 0.8718], ["O", 0.981, 0.0149, 0.7219], ["O", 0.4257, 0.5826, 0.8454], ["Hf", 0.9751, 0.4506, 0.7592], ["O", 0.4827, 0.1068, 0.915], ["O", 0.9986, 0.0125, 0.6089], ["O", 0.4942, 0.4858, 0.6087], ["O", 0.106, 0.6274, 0.735], ["O", 0.3519, 0.6727, 0.6095], ["O", 0.7453, 0.0682, 0.9081], ["Sr", 0.3657, 0.8309, 0.9313], ["O", 0.8198, 0.3393, 0.8451], ["O", 0.2394, 0.1914, 0.7601], ["O", 0.3288, 0.6592, 0.9668]]}, "structure_after_r2scan": {"lattice_angstrom": [[9.228, 5.328, 0.0], [-9.228, 5.328, 0.0], [0.0, 0.0, 47.718]], "sites_fractional": [["Si", 0.0062, 0.4958, 0.5763], ["Si", 0.1594, 0.8242, 0.5757], ["Si", 0.9962, 0.997, 0.5746], ["Si", 0.1663, 0.3321, 0.5652], ["Si", 0.3333, 0.6671, 0.5756], ["Si", 0.3334, 0.1671, 0.5747], ["Si", 0.5003, 0.4971, 0.5751], ["Si", 0.6634, 0.8326, 0.5742], ["Si", 0.4968, 0.9941, 0.5752], ["Si", 0.6645, 0.3324, 0.5749], ["Si", 0.8297, 0.6734, 0.5752], ["Si", 0.8254, 0.1606, 0.5741], ["C", 0.1667, 0.6627, 0.5615], ["C", 0.33, 0.9968, 0.5628], ["C", 0.1652, 0.1638, 0.561], ["C", 0.3338, 0.5, 0.5616], ["C", 0.4976, 0.8313, 0.5609], ["C", 0.4994, 0.332, 0.561], ["C", 0.6616, 0.665, 0.561], ["C", 0.8312, 0.9982, 0.561], ["C", 0.6623, 0.1647, 0.5614], ["C", 0.8353, 0.5015, 0.5639], ["C", 0.9988, 0.8335, 0.5609], ["C", 0.9959, 0.3272, 0.5607], ["Si", 0.1667, 0.6665, 0.5222], ["Si", 0.3332, 0.9992, 0.5225], ["Si", 0.1661, 0.165, 0.5206], ["Si", 0.3346, 0.5014, 0.5209], ["Si", 0.4992, 0.8332, 0.5218], ["Si", 0.5007, 0.3331, 0.5217], ["Si", 0.6659, 0.6662, 0.5218], ["Si", 0.8324, 0.9989, 0.5217], ["Si", 0.665, 0.1656, 0.5218], ["Si", 0.8342, 0.5012, 0.5229], ["Si", 0.9994, 0.833, 0.5219], ["Si", 0.9984, 0.3322, 0.5206], ["C", 0.1667, 0.5, 0.5085], ["C", 0.3333, 0.8333, 0.5085], ["C", 0.1667, 1.0, 0.5085], ["C", 0.3333, 0.3333, 0.5085], ["C", 0.5, 0.6667, 0.5085], ["C", 0.5, 0.1667, 0.5085], ["C", 0.6667, 0.5, 0.5085], ["C", 0.8333, 0.8333, 0.5085], ["C", 0.6667, 1.0, 0.5085], ["C", 0.8333, 0.3333, 0.5085], ["C", 0.0, 0.6667, 0.5085], ["C", 0.0, 0.1667, 0.5085], ["Si", 0.1667, 0.5, 0.4688], ["Si", 0.3333, 0.8333, 0.4688], ["Si", 0.1667, 1.0, 0.4688], ["Si", 0.3333, 0.3333, 0.4688], ["Si", 0.5, 0.6667, 0.4688], ["Si", 0.5, 0.1667, 0.4688], ["Si", 0.6667, 0.5, 0.4688], ["Si", 0.8333, 0.8333, 0.4688], ["Si", 0.6667, 1.0, 0.4688], ["Si", 0.8333, 0.3333, 0.4688], ["Si", 0.0, 0.6667, 0.4688], ["Si", 0.0, 0.1667, 0.4688], ["C", 0.1667, 0.6667, 0.4555], ["C", 0.3333, 0.0, 0.4555], ["C", 0.1667, 0.1667, 0.4555], ["C", 0.3333, 0.5, 0.4555], ["C", 0.5, 0.8333, 0.4555], ["C", 0.5, 0.3333, 0.4555], ["C", 0.6667, 0.6667, 0.4555], ["C", 0.8333, 0.0, 0.4555], ["C", 0.6667, 0.1667, 0.4555], ["C", 0.8333, 0.5, 0.4555], ["C", 0.0, 0.8333, 0.4555], ["C", 0.0, 0.3333, 0.4555], ["Si", 0.1667, 0.6667, 0.416], ["Si", 0.3333, 0.0, 0.416], ["Si", 0.1667, 0.1667, 0.416], ["Si", 0.3333, 0.5, 0.416], ["Si", 0.5, 0.8333, 0.416], ["Si", 0.5, 0.3333, 0.416], ["Si", 0.6667, 0.6667, 0.416], ["Si", 0.8333, 0.0, 0.416], ["Si", 0.6667, 0.1667, 0.416], ["Si", 0.8333, 0.5, 0.416], ["Si", 0.0, 0.8333, 0.416], ["Si", 0.0, 0.3333, 0.416], ["C", 1.0, 0.5, 0.4029], ["C", 0.1667, 0.8333, 0.4029], ["C", 0.0, 0.0, 0.4029], ["C", 0.1667, 0.3333, 0.4029], ["C", 0.3333, 0.6667, 0.4029], ["C", 0.3333, 0.1667, 0.4029], ["C", 0.5, 0.5, 0.4029], ["C", 0.6667, 0.8333, 0.4029], ["C", 0.5, 1.0, 0.4029], ["C", 0.6667, 0.3333, 0.4029], ["C", 0.8333, 0.6667, 0.4029], ["C", 0.8333, 0.1667, 0.4029], ["Si", 1.0, 0.5, 0.3632], ["Si", 0.1667, 0.8333, 0.3632], ["Si", 0.0, 0.0, 0.3632], ["Si", 0.1667, 0.3333, 0.3632], ["Si", 0.3333, 0.6667, 0.3632], ["Si", 0.3333, 0.1667, 0.3632], ["Si", 0.5, 0.5, 0.3632], ["Si", 0.6667, 0.8333, 0.3632], ["Si", 0.5, 1.0, 0.3632], ["Si", 0.6667, 0.3333, 0.3632], ["Si", 0.8333, 0.6667, 0.3632], ["Si", 0.8333, 0.1667, 0.3632], ["C", 0.1667, 0.6667, 0.35], ["C", 0.3333, 0.0, 0.35], ["C", 0.1667, 0.1667, 0.35], ["C", 0.3333, 0.5, 0.35], ["C", 0.5, 0.8333, 0.35], ["C", 0.5, 0.3333, 0.35], ["C", 0.6667, 0.6667, 0.35], ["C", 0.8333, 0.0, 0.35], ["C", 0.6667, 0.1667, 0.35], ["C", 0.8333, 0.5, 0.35], ["C", 0.0, 0.8333, 0.35], ["C", 0.0, 0.3333, 0.35], ["H", 0.1667, 0.6667, 0.3276], ["H", 0.3333, 0.0, 0.3276], ["H", 0.1667, 0.1667, 0.3276], ["H", 0.3333, 0.5, 0.3276], ["H", 0.5, 0.8333, 0.3276], ["H", 0.5, 0.3333, 0.3276], ["H", 0.6667, 0.6667, 0.3276], ["H", 0.8333, 0.0, 0.3276], ["H", 0.6667, 0.1667, 0.3276], ["H", 0.8333, 0.5, 0.3276], ["H", 0.0, 0.8333, 0.3276], ["H", 0.0, 0.3333, 0.3276], ["Si", 0.0035, 0.5007, 0.0107], ["Si", 0.167, 0.8338, 0.9977], ["Si", 0.0001, 0.0032, 0.9978], ["Si", 0.173, 0.3366, 0.001], ["Si", 0.3373, 0.6662, 0.0006], ["Si", 0.3359, 0.1692, 0.9991], ["Si", 0.5002, 0.5037, 0.9987], ["Si", 0.6659, 0.8382, 0.9986], ["Si", 0.5027, 0.0015, 0.9996], ["Si", 0.6651, 0.3289, 0.0001], ["Si", 0.8327, 0.6713, 0.9975], ["Si", 0.8324, 0.169, 0.9996], ["C", 0.1697, 0.6696, 0.0133], ["C", 0.3335, 0.9997, 0.0121], ["C", 0.1677, 0.1672, 0.0128], ["C", 0.3362, 0.5017, 0.0142], ["C", 0.4994, 0.8347, 0.0134], ["C", 0.5028, 0.3369, 0.0125], ["C", 0.6678, 0.6695, 0.012], ["C", 0.8351, 0.0039, 0.0124], ["C", 0.6676, 0.167, 0.0139], ["C", 0.8342, 0.5015, 0.0122], ["C", 0.0008, 0.835, 0.0114], ["C", 0.0018, 0.3324, 0.0139], ["Si", 0.1685, 0.6687, 0.0537], ["Si", 0.3328, 0.9998, 0.0519], ["Si", 0.167, 0.1662, 0.0522], ["Si", 0.335, 0.5003, 0.0529], ["Si", 0.5003, 0.8335, 0.0525], ["Si", 0.4999, 0.3336, 0.0521], ["Si", 0.667, 0.6677, 0.0518], ["Si", 0.8333, 0.0003, 0.052], ["Si", 0.6658, 0.1655, 0.0528], ["Si", 0.8321, 0.5004, 0.0534], ["Si", 0.0, 0.8346, 0.0515], ["Si", 0.0, 0.3315, 0.0539], ["C", 0.1667, 0.5, 0.0658], ["C", 0.3333, 0.8333, 0.0658], ["C", 0.1667, 1.0, 0.0658], ["C", 0.3333, 0.3333, 0.0658], ["C", 0.5, 0.6667, 0.0658], ["C", 0.5, 0.1667, 0.0658], ["C", 0.6667, 0.5, 0.0658], ["C", 0.8333, 0.8333, 0.0658], ["C", 0.6667, 1.0, 0.0658], ["C", 0.8333, 0.3333, 0.0658], ["C", 0.0, 0.6667, 0.0658], ["C", 0.0, 0.1667, 0.0658], ["Si", 0.1667, 0.5, 0.1055], ["Si", 0.3333, 0.8333, 0.1055], ["Si", 0.1667, 1.0, 0.1055], ["Si", 0.3333, 0.3333, 0.1055], ["Si", 0.5, 0.6667, 0.1055], ["Si", 0.5, 0.1667, 0.1055], ["Si", 0.6667, 0.5, 0.1055], ["Si", 0.8333, 0.8333, 0.1055], ["Si", 0.6667, 1.0, 0.1055], ["Si", 0.8333, 0.3333, 0.1055], ["Si", 0.0, 0.6667, 0.1055], ["Si", 0.0, 0.1667, 0.1055], ["C", 0.1667, 0.6667, 0.1187], ["C", 0.3333, 0.0, 0.1187], ["C", 0.1667, 0.1667, 0.1187], ["C", 0.3333, 0.5, 0.1187], ["C", 0.5, 0.8333, 0.1187], ["C", 0.5, 0.3333, 0.1187], ["C", 0.6667, 0.6667, 0.1187], ["C", 0.8333, 0.0, 0.1187], ["C", 0.6667, 0.1667, 0.1187], ["C", 0.8333, 0.5, 0.1187], ["C", 0.0, 0.8333, 0.1187], ["C", 0.0, 0.3333, 0.1187], ["Si", 0.1667, 0.6667, 0.1583], ["Si", 0.3333, 0.0, 0.1583], ["Si", 0.1667, 0.1667, 0.1583], ["Si", 0.3333, 0.5, 0.1583], ["Si", 0.5, 0.8333, 0.1583], ["Si", 0.5, 0.3333, 0.1583], ["Si", 0.6667, 0.6667, 0.1583], ["Si", 0.8333, 0.0, 0.1583], ["Si", 0.6667, 0.1667, 0.1583], ["Si", 0.8333, 0.5, 0.1583], ["Si", 0.0, 0.8333, 0.1583], ["Si", 0.0, 0.3333, 0.1583], ["C", 1.0, 0.5, 0.1714], ["C", 0.1667, 0.8333, 0.1714], ["C", 0.0, 0.0, 0.1714], ["C", 0.1667, 0.3333, 0.1714], ["C", 0.3333, 0.6667, 0.1714], ["C", 0.3333, 0.1667, 0.1714], ["C", 0.5, 0.5, 0.1714], ["C", 0.6667, 0.8333, 0.1714], ["C", 0.5, 1.0, 0.1714], ["C", 0.6667, 0.3333, 0.1714], ["C", 0.8333, 0.6667, 0.1714], ["C", 0.8333, 0.1667, 0.1714], ["Si", 1.0, 0.5, 0.2111], ["Si", 0.1667, 0.8333, 0.2111], ["Si", 0.0, 0.0, 0.2111], ["Si", 0.1667, 0.3333, 0.2111], ["Si", 0.3333, 0.6667, 0.2111], ["Si", 0.3333, 0.1667, 0.2111], ["Si", 0.5, 0.5, 0.2111], ["Si", 0.6667, 0.8333, 0.2111], ["Si", 0.5, 1.0, 0.2111], ["Si", 0.6667, 0.3333, 0.2111], ["Si", 0.8333, 0.6667, 0.2111], ["Si", 0.8333, 0.1667, 0.2111], ["C", 0.1667, 0.6667, 0.2243], ["C", 0.3333, 0.0, 0.2243], ["C", 0.1667, 0.1667, 0.2243], ["C", 0.3333, 0.5, 0.2243], ["C", 0.5, 0.8333, 0.2243], ["C", 0.5, 0.3333, 0.2243], ["C", 0.6667, 0.6667, 0.2243], ["C", 0.8333, 0.0, 0.2243], ["C", 0.6667, 0.1667, 0.2243], ["C", 0.8333, 0.5, 0.2243], ["C", 0.0, 0.8333, 0.2243], ["C", 0.0, 0.3333, 0.2243], ["H", 0.1667, 0.6667, 0.2467], ["H", 0.3333, 0.0, 0.2467], ["H", 0.1667, 0.1667, 0.2467], ["H", 0.3333, 0.5, 0.2467], ["H", 0.5, 0.8333, 0.2467], ["H", 0.5, 0.3333, 0.2467], ["H", 0.6667, 0.6667, 0.2467], ["H", 0.8333, 0.0, 0.2467], ["H", 0.6667, 0.1667, 0.2467], ["H", 0.8333, 0.5, 0.2467], ["H", 0.0, 0.8333, 0.2467], ["H", 0.0, 0.3333, 0.2467], ["O", 0.7182, 0.8183, 0.8745], ["O", 0.5428, 0.9246, 0.8484], ["Sr", 0.5365, 0.559, 0.6922], ["O", 0.2662, 0.287, 0.8123], ["Sr", 0.3155, 0.7796, 0.7581], ["O", 0.0284, 0.2542, 0.7649], ["Sr", 0.0178, 0.4775, 0.8807], ["O", 0.6463, 0.4483, 0.6636], ["O", 0.9124, 0.0522, 0.6587], ["O", 0.1922, 0.0007, 0.838], ["O", 0.3797, 0.0082, 0.7892], ["Sr", 0.518, 0.3485, 0.9331], ["O", 0.187, 0.5157, 0.7817], ["O", 0.027, 0.2561, 0.8726], ["Sr", 0.7487, 0.7857, 0.9303], ["Sr", 0.2703, 0.8231, 0.8376], ["O", 0.8211, 0.7002, 0.6083], ["Sr", 0.6898, 0.0214, 0.807], ["O", 0.8016, 0.2827, 0.6656], ["Hf", 0.4454, 0.0059, 0.6896], ["O", 0.8351, 0.3232, 0.7282], ["O", 0.5405, 0.2162, 0.7075], ["Hf", 0.9821, 0.0465, 0.7608], ["O", 0.4785, 0.4977, 0.7808], ["O", 0.7757, 0.9185, 0.7703], ["O", 0.3256, 0.1805, 0.6086], ["Hf", 0.6646, 0.1688, 0.6355], ["O", 0.9527, 0.5553, 0.6844], ["O", 0.9994, 0.0073, 0.9635], ["Hf", 0.6713, 0.1614, 0.9368], ["O", 0.8188, 0.301, 0.7901], ["Hf", 0.484, 0.4541, 0.8233], ["Sr", 0.799, 0.0756, 0.6981], ["Hf", 0.2713, 0.3923, 0.7659], ["O", 0.3501, 0.7803, 0.6693], ["O", 0.1331, 0.4945, 0.9245], ["Sr", 0.7341, 0.653, 0.7666], ["O", 0.6055, 0.0009, 0.6626], ["Sr", 0.2334, 0.2126, 0.8698], ["O", 0.9463, 0.8036, 0.6597], ["Sr", 0.9948, 0.7735, 0.7068], ["O", 0.4762, 0.6681, 0.9129], ["Sr", 0.0511, 0.255, 0.631], ["O", 0.0072, 0.6332, 0.8373], ["O", 0.8297, 0.6579, 0.9634], ["Hf", 0.8284, 0.8621, 0.6384], ["O", 0.2451, 0.963, 0.6944], ["O", 0.5073, 0.9854, 0.6098], ["O", 0.6255, 0.7555, 0.6593], ["Sr", 0.5938, 0.1803, 0.7532], ["Hf", 0.8607, 0.0413, 0.8757], ["Hf", 0.2467, 0.0837, 0.7997], ["O", 0.8399, 0.196, 0.9654], ["O", 0.486, 0.5055, 0.9645], ["Hf", 0.8408, 0.4782, 0.8169], ["O", 0.4703, 0.1455, 0.6524], ["O", 0.0466, 0.938, 0.7874], ["O", 0.6658, 0.8461, 0.6083], ["Sr", 0.03, 0.298, 0.8215], ["O", 0.4845, 0.3041, 0.8467], ["O", 0.1748, 0.3494, 0.9674], ["Sr", 0.9228, 0.8277, 0.8354], ["O", 0.5208, 0.0137, 0.9657], ["O", 0.504, 0.9535, 0.7261], ["O", 0.6527, 0.3241, 0.6098], ["Sr", 0.1923, 0.9759, 0.6413], ["O", 0.3028, 0.7329, 0.8796], ["Hf", 0.4921, 0.8099, 0.6383], ["O", 0.0204, 0.4687, 0.6091], ["O", 0.0015, 0.0041, 0.8957], ["O", 0.1667, 0.8167, 0.9634], ["Sr", 0.1719, 0.5574, 0.6915], ["Hf", 0.3156, 0.5014, 0.9376], ["Sr", 0.9104, 0.5785, 0.636], ["O", 0.8171, 0.1659, 0.6083], ["O", 0.7289, 0.5552, 0.7199], ["Hf", 0.7544, 0.4065, 0.6961], ["O", 0.3256, 0.3349, 0.6628], ["Hf", 0.4746, 0.3356, 0.6375], ["O", 0.1416, 0.8014, 0.6088], ["Sr", 0.2553, 0.1874, 0.7072], ["O", 0.308, 0.4488, 0.7262], ["O", 0.708, 0.5638, 0.8178], ["Sr", 0.6037, 0.1817, 0.8698], ["Sr", 0.1811, 0.0109, 0.9347], ["O", 0.2921, 0.3252, 0.9159], ["O", 0.6603, 0.8497, 0.9656], ["O", 0.6774, 0.3256, 0.9659], ["Sr", 0.9377, 0.5135, 0.9499], ["O", 0.8843, 0.0409, 0.8332], ["O", 0.7771, 0.3511, 0.9138], ["Sr", 0.0161, 0.2066, 0.9316], ["O", 0.343, 0.1748, 0.9655], ["O", 0.9103, 0.5667, 0.7777], ["Hf", 0.4949, 0.7405, 0.8722], ["O", 0.9848, 0.0081, 0.7217], ["O", 0.4329, 0.5741, 0.8461], ["Hf", 0.9799, 0.4413, 0.7591], ["O", 0.4833, 0.1044, 0.9153], ["O", 0.9991, 0.0097, 0.6088], ["O", 0.4949, 0.4848, 0.6089], ["O", 0.1096, 0.6161, 0.7346], ["O", 0.3523, 0.6706, 0.6095], ["O", 0.7483, 0.0714, 0.9076], ["Sr", 0.3676, 0.8271, 0.9315], ["O", 0.8241, 0.3319, 0.8451], ["O", 0.2379, 0.182, 0.7602], ["O", 0.3296, 0.6567, 0.9669]]}, "definitions": "The barrier for holes is the channel's valence edge less the insulator's, and that for electrons is the insulator's conduction edge less the channel's. By our own rule, the glass's valence edge passes over one filled level for every 20 anions, which in oxides usually puts it 0.2 to 0.7 eV under the highest, and with nitrogen can put it further. Its conduction edge passes over up to as many empty levels that are spread over fewer than ten atoms.", "run_times": ["r²SCAN and HSE06 on the channel's crystal (8 atoms): 8 s on 16 vCPUs (Intel Xeon).", "melt, quench and vibrations of the glass with PET-MAD, 6 runs (101 atoms): 1,459 to 1,551 s each on 4 vCPUs (AMD EPYC).", "r²SCAN relaxation of the glass in the DFT code, 6 runs (101 atoms): 190 to 636 s each on 16 vCPUs (AMD EPYC, Intel Xeon).", "levels of the glass in the DFT code, once with HSE06 and twice with dielectric-dependent PBE0, 6 runs (101 atoms): 449 to 887 s each on 16 vCPUs (AMD EPYC, Intel Xeon).", "melt and quench of the insulator on the channel with PET-MAD, 10 runs (276 atoms): 640 to 2,003 s each on 16 vCPUs (AMD EPYC, Intel Xeon).", "r²SCAN relaxation of the stack in the DFT code, 10 runs (372 atoms): 292 to 755 s each on 16 vCPUs (AMD EPYC, Intel Xeon)."]}